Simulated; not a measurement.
{"material": "amorphous SiO₂/largely crystalline HfO₂ with an oxide layer of 75% Cs and 25% Pb", "family": "dipole layers between amorphous silica and largely crystalline hafnia", "design": {"dopant": "Cs", "codopant": "Pb", "share": 25}, "added_cations_1e14_per_cm2": {"Cs": 5.44, "Pb": 1.81}, "method": "Learned potentials made this structure. NEP89 quenched the two films, and PET-MAD relaxed them, and then, with every mass set to 25 u, melted the middle of the stack at 5000 K, held it at 3200 K for 4.5 ps, cooled it to 1400 K in 9 ps and then to 100 K, and relaxed it. r²SCAN at 500 eV (PAW, Γ point, dipole correction) then relaxed it for up to 12 steps, towards 0.12 eV/Å. Atoms tagged 0 stayed where the potentials put them, and those tagged 2 moved as one body. The undoped stacks' and crystalline oxides' values were calculated beforehand in the DFT code, with the same PAW files. A threshold shift is the vacuum step of a blank, which is the same stack with a layer of HfO₂, less this stack's.", "check_against_measurements": "This method missed its check: for six elements, differences between mean shifts were 0.32 V off, where 0.25 was allowed and predicting no change gives 0.44. That supports a large change's direction, and not its size. The other quantities are unchecked. No measured shift was compared for Cs. No measured shift was compared for Pb.", "limits": "There is no silicon channel, gate metal or fixed charge, and the layer was put at the interface by hand. The potentials have no explicit long-range electrostatics. PET-MAD's energies favour large dipoles more than r²SCAN's do, so it probably exaggerates differences between layers. The slab's free faces can set its gap. The melt's height is fixed by an assumed volume for each oxide, which the added thickness mostly repeats.", "note": "This is one small glass. Its step scatters from glass to glass by 0.6 to 1.2 V, depending on the layer, so only the mean of many is a prediction. A state's shares are as the DFT code divides it among the atoms, and another division would give other shares.", "zero_of_the_shifts": "The blank only adds HfO₂ to HfO₂, which should shift nothing, yet its vacuum step lies 0.26 ± 0.05 V from that of the stack with no layer, for an unknown cause. So the zero of these shifts is unsure by about that much, and those from the blank were mostly more negative than the measured ones.", "threshold_shift_of_all_cells_V": {"mean": -2.036, "standard_error": 0.105, "cells": 127, "mean_from_the_stack_with_no_layer": -1.767}, "r2SCAN": {"vacuum_step_hafnia_less_silica_eV": -0.303, "slab_gap_eV": 3.5, "highest_filled_state_shares": {"O": 0.72, "Si": 0.01, "Hf": 0.03, "Cs": 0.02, "Pb": 0.23}, "lowest_empty_state_shares": {"O": 0.41, "Si": 0.01, "Hf": 0.05, "Cs": 0.14, "Pb": 0.38}, "threshold_shift_V": -1.32, "largest_force_left_eV_per_angstrom": 0.227, "dopants": {"Cs": {"effective_coordination_number": 5.06, "oxygen_bond_angstrom": 3.095, "share_of_its_oxygens_on_Si": 0.65, "share_of_its_oxygens_on_Hf": 0.35}, "Pb": {"effective_coordination_number": 3.14, "oxygen_bond_angstrom": 2.23, "share_of_its_oxygens_on_Si": 0.14, "share_of_its_oxygens_on_Hf": 0.86}}, "Si_O_Si_bridges": 46, "oxygens_on_one_Si": 4, "O_O_bonds": 0}, "structure_from_the_learned_potentials": {"cell_angstrom": [10.5, 10.5, 30.0], "elements": "O Si O Si O O O Si Si Si Si O O O O O O O Si O O O O O O O O Si Si O O O Si Si Si Si O O O O O Si O Si Si O O Si O O O Si Si Si O O Si O O O O O O O O O O Si Si O O Si O O O O Hf O Hf O Hf O O O O O O O Hf O O O O Hf O Hf Hf Hf Hf Hf O O O O O O O O Hf Hf O O O O O O O O Hf Hf O O Hf O Hf O O Hf O Hf O Hf O O Hf O Hf O Hf Hf O Hf O O O O Cs O O Cs Cs Cs Pb Cs Cs Pb O", "tags": "1110001101110111100011001101110100101100111100011110000000010000010000011221121111111212211212212211222212111121112221121222222221121121221211221111111111111", "positions_angstrom": [[9.106, 6.589, 12.297], [3.384, 2.625, 13.283], [6.541, 2.687, 9.612], [8.991, 2.382, 6.231], [5.299, 9.043, 7.13], [9.316, 6.219, 5.145], [2.273, 1.346, 13.134], [8.837, 1.953, 11.334], [4.609, 7.704, 7.713], [2.208, 4.749, 11.212], [6.436, 2.61, 13.055], [1.814, 9.51, 9.431], [9.418, 9.768, 7.493], [10.351, 1.736, 11.897], [7.161, 5.291, 9.683], [3.056, 6.141, 11.228], [4.406, 5.143, 9.387], [3.86, 3.095, 8.019], [1.38, 1.75, 6.59], [6.755, 5.609, 5.138], [2.976, 3.619, 12.055], [4.509, 7.693, 9.336], [10.026, 8.776, 5.144], [5.055, 3.831, 5.879], [6.3, 3.874, 11.946], [8.59, 1.09, 9.954], [8.08, 2.36, 7.585], [4.49, 6.42, 10.43], [10.202, 6.216, 11.244], [0.871, 7.432, 11.067], [10.437, 7.407, 7.343], [8.647, 3.511, 10.932], [5.292, 5.45, 5.811], [2.692, 6.386, 6.162], [2.435, 0.509, 9.148], [8.342, 5.941, 8.771], [5.494, 6.794, 11.574], [9.704, 5.849, 9.696], [0.071, 2.704, 6.504], [8.96, 0.892, 5.527], [2.005, 4.227, 9.677], [1.311, 1.009, 11.88], [0.722, 5.02, 11.797], [0.798, 8.937, 10.567], [9.948, 10.167, 5.995], [8.339, 5.241, 7.33], [8.464, 3.611, 5.312], [7.472, 1.591, 8.853], [7.598, 1.569, 12.348], [0.94, 9.904, 11.876], [4.893, 1.955, 13.029], [4.161, 2.634, 6.496], [5.199, 0.071, 7.645], [8.218, 5.172, 5.711], [0.951, 0.298, 5.992], [2.693, 2.35, 5.825], [10.4, 7.28, 5.712], [2.547, 5.174, 7.255], [3.906, 0.121, 8.624], [9.88, 8.986, 9.815], [8.208, 7.57, 8.612], [5.4, 6.366, 7.178], [3.919, 6.022, 5.128], [6.625, 0.3, 8.353], [1.715, 1.569, 8.154], [2.259, 1.248, 10.584], [4.995, 1.237, 6.519], [9.597, 8.398, 8.343], [3.162, 4.442, 8.583], [3.12, 7.67, 7.056], [1.366, 6.71, 5.31], [7.096, 3.922, 10.538], [7.852, 1.212, 19.206], [1.839, 9.747, 24.868], [1.84, 6.25, 24.872], [1.706, 2.839, 17.333], [3.959, 4.547, 20.741], [1.837, 2.747, 24.868], [6.61, 9.919, 19.324], [0.128, 6.264, 21.167], [3.975, 0.982, 20.732], [2.642, 4.53, 19.173], [0.108, 2.73, 21.136], [5.394, 6.208, 21.168], [5.36, 2.742, 21.257], [4.244, 4.5, 22.858], [7.849, 4.325, 19.195], [9.493, 4.505, 22.857], [2.99, 7.998, 24.444], [2.864, 9.734, 21.099], [8.129, 6.444, 20.521], [9.497, 7.997, 22.859], [5.59, 8.02, 19.271], [2.986, 0.998, 24.441], [6.765, 1.0, 23.055], [1.443, 6.254, 19.194], [0.404, 9.748, 23.339], [5.654, 6.249, 23.343], [4.071, 7.997, 20.695], [9.394, 7.966, 20.794], [9.49, 1.004, 22.856], [1.519, 4.5, 23.054], [9.53, 9.752, 24.807], [9.528, 2.752, 24.808], [2.594, 8.143, 19.134], [9.532, 6.249, 24.814], [1.582, 6.086, 17.247], [8.112, 2.767, 21.159], [1.458, 9.753, 19.649], [9.306, 4.496, 20.682], [6.769, 4.501, 23.052], [0.144, 9.749, 21.229], [0.11, 0.945, 19.194], [5.345, 1.09, 19.168], [4.24, 0.999, 22.858], [7.091, 6.249, 24.871], [4.281, 9.75, 24.816], [2.624, 0.827, 19.138], [6.669, 2.776, 19.744], [8.236, 1.0, 24.44], [5.329, 4.424, 19.19], [4.281, 6.247, 24.812], [8.24, 7.998, 24.442], [1.524, 7.999, 23.052], [2.986, 4.497, 24.442], [7.088, 2.751, 24.869], [6.771, 7.998, 23.054], [5.65, 2.75, 23.342], [7.09, 9.748, 24.869], [9.276, 1.046, 20.705], [2.888, 6.311, 20.826], [5.652, 9.748, 23.343], [10.459, 8.084, 19.08], [5.396, 9.815, 21.164], [0.401, 2.75, 23.339], [0.124, 4.484, 19.208], [8.238, 4.5, 24.442], [1.515, 0.999, 23.052], [1.434, 2.735, 19.293], [0.403, 6.25, 23.342], [2.879, 2.724, 20.839], [6.588, 6.088, 19.262], [4.246, 8.005, 22.861], [4.278, 2.749, 24.811], [3.198, 3.305, 14.68], [7.383, 9.53, 17.552], [6.725, 5.907, 14.172], [6.942, 3.054, 14.467], [7.332, 6.554, 17.505], [7.334, 8.88, 11.263], [3.598, 8.706, 12.803], [3.884, 0.875, 16.511], [8.791, 8.023, 16.995], [8.975, 1.86, 16.601], [0.212, 5.035, 14.791], [3.15, 4.487, 16.864], [8.166, 9.59, 20.575]]}, "structure_after_r2SCAN": {"cell_angstrom": [10.5, 10.5, 30.0], "elements": "O Si O Si O O O Si Si Si Si O O O O O O O Si O O O O O O O O Si Si O O O Si Si Si Si O O O O O Si O Si Si O O Si O O O Si Si Si O O Si O O O O O O O O O O Si Si O O Si O O O O Hf O Hf O Hf O O O O O O O Hf O O O O Hf O Hf Hf Hf Hf Hf O O O O O O O O Hf Hf O O O O O O O O Hf Hf O O Hf O Hf O O Hf O Hf O Hf O O Hf O Hf O Hf Hf O Hf O O O O Cs O O Cs Cs Cs Pb Cs Cs Pb O", "tags": "1110001101110111100011001101110100101100111100011110000000010000010000011221121111111212211212212211222212111121112221121222222221121121221211221111111111111", "positions_angstrom": [[9.061, 6.595, 12.255], [3.377, 2.735, 13.058], [6.538, 2.687, 9.612], [8.991, 2.382, 6.231], [5.299, 9.043, 7.13], [9.316, 6.219, 5.145], [2.227, 1.491, 13.13], [8.834, 1.932, 11.319], [4.609, 7.704, 7.713], [2.134, 4.737, 11.1], [6.398, 2.596, 13.014], [1.801, 9.487, 9.414], [9.418, 9.768, 7.493], [10.329, 1.659, 11.896], [7.161, 5.289, 9.68], [2.972, 6.132, 11.172], [4.384, 5.14, 9.4], [3.86, 3.095, 8.019], [1.38, 1.75, 6.59], [6.755, 5.609, 5.138], [2.991, 3.538, 11.712], [4.523, 7.683, 9.332], [10.026, 8.776, 5.144], [5.055, 3.831, 5.879], [6.334, 3.884, 11.95], [8.584, 1.078, 9.938], [8.08, 2.36, 7.585], [4.435, 6.429, 10.446], [10.181, 6.196, 11.242], [0.843, 7.416, 11.101], [10.437, 7.407, 7.343], [8.658, 3.491, 10.908], [5.292, 5.45, 5.811], [2.692, 6.386, 6.162], [2.425, 0.484, 9.142], [8.342, 5.941, 8.771], [5.421, 6.734, 11.62], [9.708, 5.836, 9.681], [0.071, 2.704, 6.504], [8.96, 0.892, 5.527], [1.902, 4.281, 9.559], [1.326, 0.982, 11.882], [0.689, 4.985, 11.786], [0.818, 8.92, 10.586], [9.948, 10.167, 5.995], [8.339, 5.241, 7.33], [8.464, 3.611, 5.312], [7.468, 1.592, 8.851], [7.594, 1.574, 12.343], [1.002, 9.868, 11.913], [4.85, 1.976, 12.903], [4.161, 2.634, 6.496], [5.199, 0.071, 7.645], [8.218, 5.172, 5.711], [0.951, 0.298, 5.992], [2.693, 2.35, 5.825], [10.4, 7.28, 5.712], [2.547, 5.174, 7.255], [3.906, 0.121, 8.624], [9.892, 8.968, 9.824], [8.208, 7.57, 8.612], [5.4, 6.366, 7.178], [3.919, 6.022, 5.128], [6.625, 0.3, 8.353], [1.715, 1.569, 8.154], [2.241, 1.21, 10.572], [4.995, 1.237, 6.519], [9.597, 8.398, 8.343], [3.162, 4.442, 8.583], [3.12, 7.67, 7.056], [1.366, 6.71, 5.31], [7.107, 3.921, 10.531], [8.576, 1.314, 18.583], [2.571, 9.868, 24.263], [2.572, 6.37, 24.267], [2.425, 2.978, 16.801], [4.704, 4.661, 20.15], [2.57, 2.868, 24.263], [7.325, 10.038, 18.728], [0.877, 6.396, 20.55], [4.711, 1.107, 20.141], [3.342, 4.647, 18.634], [0.829, 2.86, 20.512], [6.135, 6.329, 20.565], [6.099, 2.862, 20.64], [4.976, 4.621, 22.254], [8.584, 4.448, 18.587], [10.226, 4.626, 22.252], [3.722, 8.119, 23.839], [3.594, 9.852, 20.505], [8.859, 6.549, 19.961], [10.23, 8.118, 22.254], [6.333, 8.123, 18.671], [3.718, 1.119, 23.836], [7.497, 1.121, 22.45], [2.192, 6.384, 18.654], [1.136, 9.868, 22.734], [6.387, 6.37, 22.738], [4.811, 8.123, 20.1], [10.117, 8.083, 20.204], [10.223, 1.125, 22.251], [2.251, 4.621, 22.449], [10.262, 9.872, 24.202], [10.26, 2.873, 24.203], [3.328, 8.268, 18.537], [10.264, 6.37, 24.209], [2.364, 6.258, 16.669], [8.836, 2.875, 20.533], [2.191, 9.877, 19.062], [10.031, 4.614, 20.076], [7.501, 4.622, 22.448], [0.866, 9.857, 20.623], [0.83, 1.041, 18.592], [6.068, 1.203, 18.56], [4.972, 1.12, 22.253], [7.823, 6.37, 24.266], [5.013, 9.871, 24.211], [3.344, 0.96, 18.564], [7.404, 2.892, 19.122], [8.968, 1.121, 23.835], [6.063, 4.559, 18.589], [5.013, 6.368, 24.207], [8.972, 8.119, 23.838], [2.256, 8.12, 22.447], [3.719, 4.618, 23.837], [7.82, 2.872, 24.264], [7.503, 8.119, 22.449], [6.383, 2.871, 22.737], [7.822, 9.869, 24.264], [9.994, 1.152, 20.088], [3.63, 6.446, 20.246], [6.384, 9.869, 22.738], [11.165, 8.2, 18.463], [6.132, 9.933, 20.55], [1.133, 2.871, 22.734], [0.829, 4.65, 18.583], [8.97, 4.621, 23.837], [2.247, 1.12, 22.447], [2.161, 2.835, 18.739], [1.135, 6.371, 22.738], [3.614, 2.84, 20.269], [7.335, 6.207, 18.691], [4.978, 8.126, 22.256], [5.01, 2.87, 24.206], [3.241, 3.74, 14.246], [8.082, 9.622, 16.943], [6.969, 5.962, 14.055], [6.814, 2.922, 14.488], [8.19, 6.662, 16.963], [7.132, 8.899, 11.217], [2.74, 7.438, 13.787], [4.59, 0.972, 15.947], [9.582, 8.171, 16.454], [9.269, 1.35, 15.72], [0.251, 4.661, 15.52], [3.888, 4.58, 16.309], [8.891, 9.694, 19.94]]}, "run_times": ["melt and quench of 2 cells with the learned potential PET-MAD, 64 runs (157 atoms): 2,016 to 4,639 s each on 4 vCPUs (AMD EPYC, Intel Xeon).", "r²SCAN relaxation, 127 runs (157 atoms): 111 to 1,214 s each on 16 vCPUs (AMD EPYC, Intel Xeon).", "HSE06 single point, 4 runs (157 atoms): 427 to 659 s each on 16 vCPUs (AMD EPYC)."]}